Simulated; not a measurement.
{"formula": "CaPt2ZnSi2", "space_group": "P-3m1", "property": "band gap", "method": {"name": "HSE06, without phonons or spin–orbit coupling", "program": "dft", "known_error": "In our tests HSE06 closed several narrow gaps, of up to 0.3 eV, and an optical one of 0.75 eV. A zero can also be false where the real crystal has a lower symmetry."}, "values": {"band_gap_eV": 0.0, "band_gap_with_spin_orbit_eV": null}, "structure": {"cell": {"a": 4.171, "c": 6.981}, "sites": [["Ca", "1a", 0, 0, 0], ["Pt", "2d", "1/3", "2/3", 0.3171], ["Zn", "1b", 0, 0, 0.5], ["Si", "2d", "1/3", "2/3", 0.7004]], "relaxed_in": "r²SCAN", "starting_structure": "a calculated one from the Alexandria database"}, "ground_state": {"method": "r²SCAN", "program": "dft", "energy_above_hull_meV_per_atom": 82, "band_gap_eV": 0.0, "band_gap_with_spin_orbit_eV": 0.0, "magnetic_order": "none"}, "notes_on_the_results": {"notes": ["HSE06 with spin–orbit coupling wasn't run, since so plain a metal would have no gap with it either."]}, "run_times": {"this_property": ["HSE06 single point with band energies (6 atoms, 196 k-points, bands at 7 k-points): 23 s on 16 vCPUs (AMD EPYC)."]}}